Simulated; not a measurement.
{"material": "amorphous Zr₇₂Hf₁₆Si₁₂ oxide", "family": "amorphous high-κ oxides", "design": {"base": "Zr", "second": "Si", "second_percent": 12, "third": "Hf", "third_percent": 16, "fourth": null, "fourth_percent": 0, "nitrogen": 0}, "nominal_atomic_percent": {"Hf": 5.33, "O": 66.67, "Si": 4.0, "Zr": 24.0}, "method": "One cell of this glass, which learned potentials quenched from the melt and DFT then relaxed. One cell's values scatter about the glass's. Springs kept the hot anions from pairing. So fast a quench leaves more disorder than a real glass has, and the composition may really crystallise or unmix. VASP then calculated the cells in r²SCAN+rVV10 at one k-point, without spin. A cell counts as relaxed if no force is over 0.15 eV/Å. A learned potential proposes how the ions follow a strain or a field, and directions in which it slides are pinned. That can leave one cell's modulus a fifth too high. The moduli are Voigt's averages, an upper bound. Neighbours are counted within 1.32 times the cation's usual distance to its three nearest anions, and their means are over the cations. The mean bond length averages each kind of bond's median. The formation energy is from the elements' crystals and molecules, whose runs had their own cutoff and k-meshes, with no correction. The electrons' responses are plain r²SCAN's. The spectrum is of independent electrons on a finer mesh, with the empty bands raised by HSE06's shift. Tauc's line is fitted where α is 30,000 to 200,000 per cm, and no gap is given where it ends well below the cells' lowest transitions. The index is at 633 nm, from ε∞ in a finite field, with that spectrum's dispersion.", "check_against_measurements": {"summary": "Against measurements on dense films and bulk glasses of oxides and oxynitrides, this method's mean error, and its root-mean-square error in a change, were: density 1% low and 5% (45 cases); Young's modulus 18% low and 21% (29 cases); index 1% high and 3% (34 cases); dielectric constant κ 3% low and 37% (76 cases); Tauc gap 13% low and 23% (31 cases, and 1 with no value). Over amorphous materials of all sorts, they were 1% high and 2% for 50 bond lengths, and 1% high and 13% for 53 coordination numbers. No formation energy or thermal conductivity was compared.", "properties": {"density": {"bar": "met", "least_change_taken_as_resolved": "12%"}, "Young's modulus": {"bar": "missed, with an error in a change of 21% (23% among films), against a bar of 11% and 64% for predicting no change", "least_change_taken_as_resolved": "26%"}, "refractive index": {"bar": "missed, with an error in a change of 4.1% among films, against a bar of 3.5% and 19% for predicting no change", "least_change_taken_as_resolved": "7%"}, "dielectric constant κ": {"bar": "missed, with an error in a change of 37% (45% among films), against a bar of 15% and 90% for predicting no change", "least_change_taken_as_resolved": "57%"}, "Tauc gap": {"bar": "missed, with an error in a change of 23%, against a bar of 9% and 39% for predicting no change", "least_change_taken_as_resolved": "26%"}, "mean bond length": {"bar": "missed, with an error in a change of 2.7% among films, against a bar of 2% and 22% for predicting no change", "least_change_taken_as_resolved": "4%"}, "mean coordination number": {"bar": "missed, with an error in a change of 13% (15% among films), against a bar of 10% and 69% for predicting no change", "least_change_taken_as_resolved": "17%"}}}, "known_limit": "In the comparison with measurements, five of nine films with much La or Zr had a calculated κ of 1.6 to 1.8 times the measured one, though two of LaLuO₃ had a third too little. So a rise in κ that comes from adding either may not be real.", "atoms_in_the_cell": {"Hf": 5, "O": 66, "Si": 4, "Zr": 24}, "density_g_per_cm3": 5.693, "youngs_modulus_gpa": 138.876, "mean_coordination": 6.273, "mean_bond_length_angstrom": 2.098, "formation_energy_ev_per_atom": -3.59, "bulk_modulus_gpa": 122.31, "shear_modulus_gpa": 52.975, "failures": [], "structure_from_the_learned_potential": {"cubic_cell_side_angstrom": 10.742, "positions_angstrom": {"Hf": [[2.098, 7.639, 4.497], [9.959, 2.433, 3.338], [7.054, 2.875, 1.758], [10.122, 5.668, 8.136], [6.768, 6.183, 7.734]], "O": [[2.673, 7.96, 0.003], [9.171, 10.114, 6.631], [8.794, 6.022, 4.003], [4.035, 6.103, 1.824], [9.242, 4.196, 9.413], [5.736, 5.631, 9.984], [6.123, 8.039, 8.644], [0.981, 9.191, 8.548], [6.136, 10.302, 9.963], [9.437, 2.941, 5.334], [8.894, 1.192, 9.815], [0.207, 6.201, 9.987], [9.265, 1.913, 7.515], [7.646, 7.532, 6.408], [6.668, 1.105, 7.681], [3.205, 1.212, 4.114], [7.94, 9.809, 1.266], [4.598, 6.051, 7.68], [5.354, 7.902, 0.53], [0.739, 4.389, 7.4], [4.179, 7.356, 4.1], [2.063, 6.686, 8.096], [8.52, 5.104, 6.981], [3.759, 3.415, 7.994], [2.252, 8.509, 6.28], [3.83, 0.596, 9.355], [6.353, 0.559, 4.823], [5.295, 9.072, 6.145], [10.581, 7.441, 7.067], [7.985, 8.777, 4.168], [6.983, 2.909, 5.871], [8.357, 6.669, 9.128], [7.727, 4.555, 0.844], [0.951, 1.016, 7.551], [10.429, 6.232, 1.806], [0.514, 1.417, 4.648], [1.537, 4.254, 1.047], [2.978, 3.632, 3.113], [2.843, 5.706, 5.2], [3.184, 5.362, 10.041], [0.319, 6.703, 4.478], [8.946, 1.788, 1.625], [10.736, 4.256, 3.408], [6.269, 6.474, 3.211], [3.65, 8.954, 8.604], [3.552, 2.573, 0.657], [8.795, 0.689, 4.015], [6.069, 1.092, 2.06], [5.599, 4.149, 2.301], [4.583, 3.394, 5.023], [2.225, 3.185, 5.736], [3.528, 10.205, 1.049], [1.232, 1.892, 2.179], [5.539, 9.308, 3.298], [0.174, 10.139, 2.03], [0.642, 0.268, 10.208], [8.054, 3.397, 3.381], [6.162, 2.52, 10.49], [7.858, 7.163, 0.889], [6.282, 3.844, 8.256], [4.291, 0.709, 6.66], [0.386, 9.26, 4.589], [6.148, 5.627, 5.544], [2.013, 7.435, 2.42], [9.173, 9.415, 9.76], [2.942, 9.48, 3.722]], "Si": [[2.307, 3.011, 1.675], [3.165, 2.771, 4.5], [10.282, 5.798, 3.39], [1.362, 8.03, 7.512]], "Zr": [[4.524, 10.443, 4.855], [4.617, 3.927, 9.765], [3.907, 8.279, 2.045], [4.929, 0.799, 0.342], [5.208, 10.111, 8.06], [9.15, 5.783, 0.195], [4.525, 5.313, 3.776], [9.517, 8.443, 5.468], [9.658, 0.063, 0.673], [6.164, 6.005, 1.281], [7.967, 2.694, 8.94], [6.312, 7.734, 4.85], [5.305, 2.503, 6.863], [8.111, 1.194, 5.864], [7.912, 4.558, 5.083], [1.332, 10.739, 3.472], [7.296, 10.414, 3.058], [2.795, 5.043, 7.061], [0.423, 2.502, 6.449], [1.705, 6.195, 0.731], [2.374, 9.983, 9.963], [4.188, 7.141, 9.433], [7.417, 8.611, 10.247], [10.145, 0.091, 8.421]]}}, "structure_relaxed_by_dft": {"cubic_cell_side_angstrom": 10.743, "positions_angstrom": {"Hf": [[2.101, 7.632, 4.491], [9.963, 2.425, 3.331], [7.064, 2.876, 1.76], [10.113, 5.677, 8.14], [6.76, 6.158, 7.756]], "O": [[2.682, 7.968, 0.005], [9.168, 10.115, 6.63], [8.778, 6.017, 3.995], [4.033, 6.098, 1.819], [9.268, 4.191, 9.423], [5.741, 5.632, 9.975], [6.124, 8.03, 8.64], [0.987, 9.204, 8.54], [6.141, 10.3, 9.961], [9.424, 2.93, 5.336], [8.899, 1.197, 9.817], [0.21, 6.213, 9.98], [9.257, 1.911, 7.511], [7.657, 7.501, 6.408], [6.668, 1.117, 7.692], [3.211, 1.209, 4.13], [7.926, 9.81, 1.26], [4.607, 6.034, 7.679], [5.362, 7.903, 0.526], [0.738, 4.412, 7.392], [4.177, 7.359, 4.1], [2.102, 6.708, 8.101], [8.517, 5.078, 6.994], [3.758, 3.42, 7.999], [2.259, 8.526, 6.268], [3.84, 0.615, 9.354], [6.352, 0.533, 4.832], [5.304, 9.056, 6.15], [10.598, 7.438, 7.071], [7.98, 8.779, 4.174], [6.965, 2.897, 5.851], [8.356, 6.652, 9.126], [7.727, 4.547, 0.836], [0.953, 1.04, 7.569], [10.435, 6.226, 1.814], [0.512, 1.425, 4.659], [1.522, 4.26, 1.045], [2.979, 3.631, 3.112], [2.831, 5.713, 5.198], [3.188, 5.364, 10.047], [0.306, 6.71, 4.482], [8.951, 1.8, 1.615], [10.732, 4.252, 3.433], [6.264, 6.494, 3.196], [3.655, 8.964, 8.608], [3.56, 2.593, 0.657], [8.789, 0.699, 4.009], [6.078, 1.094, 2.058], [5.606, 4.153, 2.302], [4.569, 3.406, 5.038], [2.218, 3.189, 5.741], [3.537, 10.218, 1.049], [1.237, 1.895, 2.185], [5.528, 9.311, 3.289], [0.15, 10.167, 2.052], [0.639, 0.256, 10.216], [8.064, 3.399, 3.378], [6.173, 2.528, 10.49], [7.865, 7.153, 0.889], [6.287, 3.858, 8.243], [4.299, 0.698, 6.659], [0.384, 9.263, 4.598], [6.145, 5.619, 5.527], [2.015, 7.437, 2.422], [9.171, 9.417, 9.757], [2.941, 9.473, 3.72]], "Si": [[2.304, 3.02, 1.669], [3.156, 2.773, 4.503], [10.273, 5.796, 3.397], [1.378, 8.038, 7.508]], "Zr": [[4.51, 10.42, 4.86], [4.606, 3.927, 9.773], [3.913, 8.288, 2.038], [4.941, 0.804, 0.337], [5.219, 10.105, 8.057], [9.161, 5.776, 0.2], [4.529, 5.313, 3.769], [9.512, 8.438, 5.474], [9.65, 0.064, 0.665], [6.169, 6.0, 1.278], [7.974, 2.704, 8.942], [6.318, 7.72, 4.851], [5.298, 2.499, 6.864], [8.105, 1.186, 5.86], [7.915, 4.543, 5.091], [1.329, 10.739, 3.486], [7.287, 10.41, 3.061], [2.789, 5.038, 7.054], [0.411, 2.52, 6.455], [1.711, 6.202, 0.726], [2.381, 9.993, 9.961], [4.19, 7.147, 9.425], [7.414, 8.606, 10.252], [10.148, 0.096, 8.418]]}}, "run_times": ["melt and quench on the learned potential PET-MAD-S 1.6 (with VASP's single points, to correct its pressure), 6 runs (99 to 102 atoms): 5,384 to 5,992 s each on 4 vCPUs (AMD EPYC).", "r²SCAN+rVV10 relaxation in VASP, 6 runs (99 to 102 atoms): 344 to 964 s each on 16 vCPUs (AMD EPYC, Intel Xeon).", "r²SCAN response to a field in VASP, 4 runs (99 to 102 atoms): 874 to 1,886 s each on 16 vCPUs (AMD EPYC, Intel Xeon).", "r²SCAN+rVV10 force constants in VASP, 4 runs (99 to 102 atoms): 529 to 761 s each on 16 vCPUs (AMD EPYC, Intel Xeon).", "r²SCAN+rVV10 elastic constants in VASP, 6 runs (99 to 102 atoms): 778 to 1,327 s each on 16 vCPUs (AMD EPYC).", "HSE06 levels in VASP, 4 runs (99 to 102 atoms): 212 to 363 s each on 16 vCPUs (AMD EPYC).", "r²SCAN optical spectrum in VASP, 4 runs (99 to 102 atoms): 678 to 920 s each on 16 vCPUs (AMD EPYC, Intel Xeon)."]}